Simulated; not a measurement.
{"formula": "Hf8Co3Cu", "space_group": "C222", "property": "plasma frequency and Fermi velocity", "method": {"name": "r²SCAN", "program": "The DFT code and BoltzTraP2 26.3.1", "known_error": "In our tests on 28 metals, its plasma frequencies missed the measured ones by 13% in the median and were mostly too high, most of all in the magnets Fe and FeSn, at 1.7 and 2.6 times the measured."}, "notes": ["BoltzTraP2 interpolated the bands from 428 irreducible k-points. The sums over the Fermi surface are at 300 K, without spin–orbit coupling. The plasma frequency is Drude's, unscreened. All electrons are taken to have one mean free path λ, which isn't calculated. Correlations that make electrons heavier are left out.", "These are the figures of the magnetic order that is given, and can change much with that order.", "The remaining notes are on the crystal's structure and ground state.", "r²SCAN puts the magnetic metals Cr, Fe and Co too low in energy beside many of their compounds, so one that has been made can seem unstable, most of all where that element is among its competing phases.", "r²SCAN can give a metal moments that are too large, or that the real one lacks, and can choose the wrong order."], "structure": {"cell": {"a": 5.481, "b": 8.921, "c": 8.88}, "sites": [["Hf", "4k", 0.25, 0.25, 0.5785], ["Hf", "4k", 0.25, 0.25, 0.9235], ["Hf", "8l", 0.2482, 0.4224, 0.2431], ["Co", "2a", 0, 0, 0], ["Co", "2b", 0, 0.5, 0], ["Co", "2c", 0.5, 0, 0.5], ["Cu", "2d", 0, 0, 0.5]], "relaxed_in": "r²SCAN", "starting_structure": "a calculated one, made by putting other elements into a structure from the Materials Project or the Crystallography Open Database and relaxing it with the learned potential PET-OMat"}, "values": {"plasma_frequency_eV": 1.95, "rms_fermi_velocity_1e5_m_per_s": 1.8, "resistivity_times_mean_free_path_1e-16_ohm_m2": 26.1, "lowest_plasma_frequency_eV": 1.83, "highest_plasma_frequency_eV": 2.06, "resistivity_times_mean_free_path_along_best_axis_1e-16_ohm_m2": 23.2, "resistivity_times_mean_free_path_along_worst_axis_1e-16_ohm_m2": 28.1, "spin_polarisation_of_current_percent": -16}, "ground_state": {"method": "r²SCAN", "program": "dft", "energy_above_hull_meV_per_atom": 74, "magnetic_order": "ferrimagnetic"}, "notes_on_the_results": {"notes": ["The plasma frequency is 2.06 eV along b, 1.95 along a and 1.83 along c, with a root mean square of 1.95.", "The resistivity times λ is 23.2 × 10⁻¹⁶ Ω m² along b, 27.6 along a and 28.1 along c, with a harmonic mean of 26.1.", "The mean plasma frequency is 1.26 eV for the majority spin and 1.49 eV for the minority spin, which add in squares. In these sums the two spins have 0.40 and 0.41 states per eV and atom, with root-mean-square velocities of 1.65 and 1.94 × 10⁵ m/s. With one relaxation time, the current's spin polarisation is 16%, in favour of the minority spin."]}, "run_times": {"this_property": ["r²SCAN single point with band energies, 5 runs (12 atoms, 384 k-points, spin-polarised): from 2.6 min (bands at 177 k-points) to 4.7 min (bands at 428 k-points) on 16 vCPUs (Intel Xeon), summing to 20 min.", "BoltzTraP2, band interpolation and Boltzmann transport, 3 runs (12 atoms): from 4 s (19 bands, 78 irreducible k-points) to 10 s (21 bands, 428 irreducible k-points) on 4 vCPUs, summing to 19 s.", "Together these used 5.3 vCPU-hours."]}}